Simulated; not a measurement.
{"formula": "YPdTeO6", "space_group": "P-31c", "property": "dielectric response", "method": {"name": "r²SCAN finite displacements for the vibrations and the Born charges, by forces and Berry phases, and HSE06 perturbation theory for the electronic permittivity, at 0 K, in its magnetic order and averaged over that order's domains", "program": "dft", "known_error": "In our tests of this method on magnetic insulators in which HSE06 gave a value, most of them with a U, the electronic permittivity was typically 5% from the measured one (12 crystals, whose mean errors reached 10%), and the static one typically 7% (15, many measured at room temperature, whose mean errors reached 21%), but no tested crystal had a moment on a 4d or 5d metal."}, "notes": ["Perturbation theory here doesn't take r²SCAN with spin, so the electronic permittivity is HSE06's, on the same structure.", "The indices and the reflectance, at normal incidence, hold well below the gap and above the vibrations, and the polarisability is by Clausius and Mossotti's relation. A single permittivity is a mean over directions, and the single index and the reflectance follow from the mean electronic permittivity. The principal indices are listed lowest first, and the birefringence is their spread.", "Tensors have x along a and y in the plane of a and b, and a Born tensor is that of the atom at its site's listed position, with a row for each direction of the field.", "The listed frequencies are harmonic, at Γ and transverse, with each degenerate set given once. Stability away from Γ wasn't calculated.", "The values leave out spin–orbit coupling.", "The remaining notes are on the crystal's structure and ground state.", "r²SCAN can choose the wrong magnetic order, or give one to a crystal that really has none."], "caution": "Some of these results are doubtful; see the notes after them.", "values": {"static_permittivity": 12.9, "electronic_permittivity": 4.5, "ionic_permittivity": 8.35, "refractive_index": 2.12, "principal_refractive_indices": [1.907, 2.22, 2.22], "birefringence": 0.313, "reflectance_below_the_gap": 0.129, "electronic_polarisability_Å3_per_formula_unit": 14.8, "static_permittivity_tensor": [[13.9, 0, 0], [0, 13.9, 0], [0, 0, 10.7]], "electronic_permittivity_tensor": [[4.93, 0, 0], [0, 4.93, 0], [0, 0, 3.64]], "born_charges_e": [{"site": "Y", "mean": 4.49, "tensor": [[4.18, 0.25, 0], [-0.25, 4.18, 0], [0, 0, 5.12]]}, {"site": "Pd", "mean": 2.52, "tensor": [[3.05, 0, 0], [0, 3.05, 0], [0, 0, 1.45]]}, {"site": "Te", "mean": 5.22, "tensor": [[6.18, 0, 0], [0, 6.18, 0], [0, 0, 3.3]]}, {"site": "O", "mean": -2.04, "tensor": [[-2.41, -0.3, 0.37], [-0.2, -2.06, -0.54], [0.42, -0.76, -1.65]]}], "infrared_active_frequencies_cm-1": [140, 159, 173, 178, 202, 268, 269, 307, 407, 463, 495, 578, 599, 647], "permittivity_that_each_adds": [0.21, 1.51, 2.21, 0.0, 0.0, 0.23, 0.97, 0.15, 0.26, 1.84, 0.32, 0.11, 0.3, 0.25], "other_optical_frequencies_cm-1": [99, 129, 174, 225, 235, 293, 294, 307, 340, 371, 419, 474, 519, 534, 538, 597, 658, 700, 702, 707], "highest_polar_longitudinal_frequency_cm-1": 709}, "structure": {"cell": {"a": 5.25, "c": 9.664}, "sites": [["Y", "2b", 0, 0, 0], ["Pd", "2c", "1/3", "2/3", 0.25], ["Te", "2d", "2/3", "1/3", 0.25], ["O", "12i", 0.024, 0.3674, 0.6377]], "relaxed_in": "r²SCAN", "starting_structure": "a calculated one from the Alexandria database"}, "ground_state": {"method": "r²SCAN", "program": "dft", "energy_above_hull_meV_per_atom": 16, "magnetic_order": "antiferromagnetic"}, "notes_on_the_results": {"notes": ["Of the 8.35 that the ions add to the mean permittivity, 2.21 comes from the vibration at 173 cm⁻¹ (kinetic energy 78% Y), 1.84 from that at 463 cm⁻¹ (87% O) and 1.51 from that at 159 cm⁻¹ (55% Y, 29% O and 15% Pd). The lowest vibration that adds 0.1 or more is at 140 cm⁻¹ (92% Y), and adds 0.21. The polar vibrations' mean frequency, weighted by what each adds and taken over inverse squares, is 218 cm⁻¹.", "The lowest optical vibration's kinetic energy is 38% Te, 37% Pd and 26% O, and the highest one's 100% O.", "Where the gap without exact exchange is narrow or closed, as it is here, HSE06's electronic permittivity can be far off.", "The structure's symmetry forbids piezoelectricity.", "For comparison, the crystal was relaxed again and calculated wholly in PBEsol, with a U of 3.5 eV on Pd. Its volume there is 0.7% smaller. Its gap on the k-mesh is then 0.98 eV. That gives a mean electronic permittivity of 5.55 and a static one of 14.4, with the lowest vibration at 97 cm⁻¹. That relaxation, and any run in PBEsol with phonons or Berry phases, count in this record's times, but not in its values.", "The remaining notes are on the crystal's structure and ground state.", "A distortion to a lower symmetry strains the crystal by up to 1.9% and shifts atoms by up to 0.07 Å, which is averaged out in the structure that is given.", "Without a U, the gap in r²SCAN of a compound with moments on an open d shell can be several times too narrow."]}, "run_times": {"this_property": ["r²SCAN finite-difference Γ-point phonons with their ground state (18 atoms, 96 k-points, spin-polarised): 10 min on 16 vCPUs (AMD EPYC).", "r²SCAN single point with Berry-phase polarisation, 28 runs (18 atoms, 196 k-points, spin-polarised): 20 to 43 s each on 16 vCPUs (AMD EPYC), summing to 16 min.", "HSE06 single point (18 atoms, 40 k-points, spin-polarised): 54 s on 16 vCPUs (AMD EPYC).", "HSE06 DFPT permittivity and Born charges with their ground state (18 atoms, 40 k-points, further k-points of its own for the field's response, spin-polarised): 6.6 min on 32 vCPUs (AMD EPYC).", "PBEsol+U single point, 4 runs (18 atoms, spin-polarised): from 11 s (24 k-points, light settings) to 20 s (48 k-points) on 4 vCPUs (AMD EPYC), summing to 62 s.", "PBEsol+U single point (18 atoms, 192 k-points, spin-polarised): 22 s on 16 vCPUs (AMD EPYC).", "PBEsol+U search for the lowest filling of the orbitals, 2 runs (18 atoms, 12 k-points, spin-polarised, light settings): 9 to 20 s each on 4 vCPUs (AMD EPYC).", "PBEsol+U relaxation, 2 runs (18 atoms, spin-polarised): 24 s (160 k-points, 2 steps) and 47 s (108 k-points, 11 steps) on 16 vCPUs (AMD EPYC).", "PBEsol+U single point with band energies, 2 runs (18 atoms, 160 k-points, spin-polarised): 30 s (bands at 49 k-points) and 48 s (bands at 181 k-points) on 16 vCPUs (AMD EPYC).", "PBEsol+U DFPT Γ-point phonons, permittivity and Born charges with their ground state (18 atoms, 96 k-points, further k-points of its own for the field's response, spin-polarised): 2.9 min on 16 vCPUs (AMD EPYC).", "Together these used 12 vCPU-hours."]}}